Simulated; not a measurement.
{"formula": "TiCr2Mn", "space_group": "F-43m", "property": "plasma frequency and Fermi velocity", "method": {"name": "r²SCAN", "program": "The DFT code and BoltzTraP2 26.3.1", "known_error": "In our tests on 28 metals, its plasma frequencies missed the measured ones by 13% in the median and were mostly too high, most of all in the magnets Fe and FeSn, at 1.7 and 2.6 times the measured."}, "notes": ["BoltzTraP2 interpolated the bands from 145 irreducible k-points. The sums over the Fermi surface are at 300 K, without spin–orbit coupling. The plasma frequency is Drude's, unscreened. All electrons are taken to have one mean free path λ, which isn't calculated. Correlations that make electrons heavier are left out.", "These are the figures of the magnetic order that is given, and can change much with that order.", "The remaining notes are on the crystal's structure and ground state.", "r²SCAN puts the magnetic metals Cr, Fe and Co too low in energy beside many of their compounds, so one that has been made can seem unstable, most of all where that element is among its competing phases.", "r²SCAN can give a metal moments that are too large, or that the real one lacks, and can choose the wrong order.", "r²SCAN's large moments on Cr made several metals' volumes over 5% too large in our tests."], "values": {"plasma_frequency_eV": 4.04, "rms_fermi_velocity_1e5_m_per_s": 3.22, "resistivity_times_mean_free_path_1e-16_ohm_m2": 10.9, "spin_polarisation_of_current_percent": -31}, "structure": {"cell": {"a": 5.969}, "sites": [["Ti", "4a", 0, 0, 0], ["Cr", "4b", 0.5, 0.5, 0.5], ["Cr", "4c", 0.25, 0.25, 0.25], ["Mn", "4d", 0.75, 0.75, 0.75]], "relaxed_in": "r²SCAN", "starting_structure": "a calculated one from the Open Quantum Materials Database"}, "ground_state": {"method": "r²SCAN", "program": "dft", "energy_above_hull_meV_per_atom": 102, "magnetic_order": "ferrimagnetic"}, "notes_on_the_results": {"notes": ["The mean plasma frequency is 2.38 eV for the majority spin and 3.27 eV for the minority spin, which add in squares. In these sums the two spins have 0.06 and 0.74 states per eV and atom, with root-mean-square velocities of 6.78 and 2.72 × 10⁵ m/s. With one relaxation time, the current's spin polarisation is 31%, in favour of the minority spin."]}, "run_times": {"this_property": ["r²SCAN single point with band energies, 3 runs (4 atoms, 16×16×16 k-mesh, spin-polarised): from 24 s (bands at 56 k-points) to 35 s (bands at 320 k-points) on 4 vCPUs (AMD EPYC), summing to 83 s.", "BoltzTraP2, band interpolation and Boltzmann transport, 2 runs (4 atoms, 10 bands): 11 s (56 irreducible k-points) and 12 s (145 irreducible k-points) on 4 vCPUs (AMD EPYC).", "Together these used 7.1 vCPU-minutes."]}}